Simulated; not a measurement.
{"formula": "Na3LiHf2Se6", "space_group": "C2/m", "property": "electric field gradients and quadrupole couplings", "method": {"name": "r²SCAN", "program": "dft", "known_error": "In our tests on 74 crystals, 83 quadrupole couplings of various elements lay typically 10% from the measured ones, and within 25% four times in five, though small ones can be far off."}, "notes": ["The gradients are for atoms at rest. Vzz is the tensor's principal value of largest size. A coupling is the size of eQVzz/h, for the isotope's tabulated quadrupole moment Q (Stone, IAEA, INDC(NDS)-0833, 2021). A site's number counts its element's sites in the structure's order.", "Spin–orbit coupling is left out, which can move the gradients at and beside Hf. In our tests it moved some heavy elements' by next to nothing, and Bi's in Bi₂Se₃ by over half.", "The remaining notes are on the crystal's structure and ground state.", "The gap in r²SCAN is typically 20 to 30% too narrow, by our tests.", "With spin–orbit coupling a gap in r²SCAN is usually too narrow, so it needn't be nearer the real one than the gap without."], "caution": "Some of these results are doubtful; see the notes after them.", "structure": {"cell": {"a": 6.805, "b": 11.792, "c": 7.219, "beta": 108.37}, "sites": [["Na", "2a", 0, 0, 0], ["Na", "4g", 0, 0.3387, 0], ["Li", "2d", 0, 0.5, 0.5], ["Hf", "4h", 0, 0.1677, 0.5], ["Se", "4i", 0.225, 0, 0.7192], ["Se", "8j", 0.2481, 0.3257, 0.7202]], "relaxed_in": "r²SCAN", "starting_structure": "a calculated one from the Alexandria database"}, "values": {"sites": {"Na1": {"Vzz_1e21_V_per_m2": -0.66, "asymmetry": 0.12, "Vzz_axis": "towards a neighbouring Se", "isotope": "23Na", "quadrupole_coupling_size_MHz": 1.66, "highest_NQR_line_MHz": 0.832}, "Na2": {"Vzz_1e21_V_per_m2": 0.35, "asymmetry": 0.92, "Vzz_axis": "at 84° to its shortest bond (to Se)", "isotope": "23Na", "quadrupole_coupling_size_MHz": 0.87, "highest_NQR_line_MHz": 0.492}, "Li": {"Vzz_1e21_V_per_m2": 0.0}, "Hf": {"Vzz_1e21_V_per_m2": -1.16, "asymmetry": 0.3, "isotope": "177Hf", "quadrupole_coupling_size_MHz": 94.3, "highest_NQR_line_MHz": 20.0}, "Se1": {"Vzz_1e21_V_per_m2": -3.98, "asymmetry": 0.06}, "Se2": {"Vzz_1e21_V_per_m2": -3.57, "asymmetry": 0.16}}}, "ground_state": {"method": "r²SCAN", "program": "dft", "energy_above_hull_meV_per_atom": 0, "magnetic_order": "none"}, "notes_on_the_results": {"notes": ["At Li, Vzz is under 0.005 in size, and is counted as zero.", "Where the asymmetry is near 1, Vzz's sign and axis say little."]}, "run_times": {"this_property": ["r²SCAN single point with electric field gradients (12 atoms, 180 k-points): 15 s on 16 vCPUs (Intel Xeon)."]}}